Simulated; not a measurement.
{"formula": "K3U3VSe8", "space_group": "R-3m", "property": "magnetic ground state among collinear orders", "method": {"name": "r²SCAN+rVV10", "program": "dft", "known_error": "On compounds of Ce, Yb and the actinides in our tests, it told rightly whether a magnet has a net moment or is an antiferromagnet in 29 of 41, and gave moments to 30 of 43 that have no magnetic order. Its competing phases and elements may have used any of our builds. Put on one zero, their energies agreed within 0.13 meV per atom in nine of ten, but about one magnetic run in fifty ended in another state."}, "notes": ["The moments are spins alone, and a site's is that within a sphere whose radius is about 0.4 of its atom's shortest bond.", "A label such as Se1 counts that element's sites, in the structure's order.", "The values with spin–orbit coupling rest on a further run, with no atom moved and the spins started along c. All the others leave it out. A small change in an actinide's spin doesn't show that the coupling matters little.", "The polarisation is averaged over about 0.1 eV.", "A partly filled 5f shell has several states in r²SCAN, and a calculation can end in one that is up to 0.1 eV per atom above the lowest, with another gap and another ranking of the magnetic orders.", "The moments on uranium are the spins alone, without the orbital moment, which opposes the spin and is usually as large or larger. The real moments on uranium, and their order, may be quite different, or they may vanish.", "Without a U, r²SCAN+rVV10 can turn an insulating sulfide or selenide with moments into a metal, as r²SCAN did GaV₄S₈ in our tests, though most such metals had no gap in HSE06 either.", "r²SCAN+rVV10 can give a metal moments that are too large, or that the real one lacks, and can choose the wrong order."], "caution": "Some of these results are doubtful; see the notes after them.", "structure": {"cell": {"a": 8.217, "c": 23.078}, "sites": [["K", "9d", 0.5, 0, 0.5], ["U", "9e", 0.5, 0, 0], ["V", "3a", 0, 0, 0], ["Se", "6c", 0, 0, 0.2626], ["Se", "18h", 0.1596, 0.8404, 0.0659]], "relaxed_in": "r²SCAN+rVV10", "starting_structure": "a calculated one from the Alexandria database"}, "values": {"magnetic_order": "ferromagnetic", "kind_of_order_is_decided_in_this_method": false, "net_moment_μB_per_formula_unit": 10.0, "magnetisation_T": 0.26, "site_moments_μB": {"U": 2.29, "V": 2.43, "Se1": -0.06, "Se2": -0.07}, "spin_polarisation_at_fermi_level_percent": 100, "whole_band_gap_of_the_insulating_spin_eV": 2.68, "with_spin_orbit": {"sizes_of_spin_moments_μB": {"U": 2.15, "V": 2.45}, "net_spin_moment_μB_per_formula_unit": 9.67}, "without_it_on_the_same_k_points": {"sizes_of_spin_moments_μB": {"U": 2.29, "V": 2.43}, "net_spin_moment_μB_per_formula_unit": 10.0}, "list_of_orders": [{"order": "spins opposed in none of the U–U pairs at 4.11 Å, none of the U–V pairs at 4.11 Å and all of the U–U pairs at 8.05 Å", "energy_meV_per_magnetic_atom": 0.0}, {"order": "spins opposed in none of the U–U pairs at 4.11 Å, none of the U–V pairs at 4.11 Å and half of the U–U pairs at 8.05 Å", "energy_meV_per_magnetic_atom": 0.0}, {"order": "parallel spins", "energy_meV_per_magnetic_atom": 0}, {"order": "U opposed to V (spins opposed in none of the U–U pairs at 4.11 Å, all of the U–V pairs at 4.11 Å and none of the U–U pairs at 8.05 Å)", "energy_meV_per_magnetic_atom": 44}]}, "ground_state": {"method": "r²SCAN+rVV10", "program": "dft", "energy_above_hull_meV_per_atom": 24}, "notes_on_the_results": {"notes": ["By their coarse meshes of k-points, the list's energies can be several meV off.", "The magnetic order is undecided, since the lowest states are too close to rank with confidence. One of them has opposed spins and no net moment, and the values are for another.", "This is the lowest state found from ten collinear starts. The list's distances and energies, per U or V atom, are from rougher runs with fewer k-points, on the structure relaxed from parallel spins. With the full k-points, and relaxed only where that promised a gain, the best other state lies within 0.1 meV per U or V atom of it. The list leaves out further states, from +43 up.", "It is a half-metal, with its gap in the minority spin. r²SCAN puts the filled 5f levels of uranium too high and the empty ones too low, which can close a gap, and then makes its magnetic order and spin polarisation unreliable."]}}